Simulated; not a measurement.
{"formula": "Cs4PaU3O12", "space_group": "Im-3m", "property": "magnetic ground state among collinear orders", "method": {"name": "r²SCAN+U (U = 1 eV on uranium)", "program": "dft", "known_error": "On oxides and halides of Ce and uranium we have tested it on only two measured magnets, which are too few to give its error."}, "notes": ["The moments are spins alone, and a site's is that within a sphere whose radius is about 0.4 of its atom's shortest bond.", "The values with spin–orbit coupling rest on a further run, with no atom moved and the spins started along c. All the others leave it out. A small change in an actinide's spin doesn't show that the coupling matters little.", "Few compounds of Pa have been made, so a missing competing phase is likelier than usual.", "The moments on uranium are the spins alone, without the orbital moment, which opposes the spin and is usually as large or larger. The real moments on uranium, and their order, may be quite different, or they may vanish.", "In our tests on UO₂, CeO₂ and CeF₃, the gap in r²SCAN+U was about 1 to 3 eV too narrow (against the measured gaps in Chen and Kaltsoyannis, J. Phys. Chem. C 126, 11426, 2022; Lukens et al., Chemical Science, 2023; and Itoh et al., Journal of Luminescence, 2009).", "With spin–orbit coupling a gap in r²SCAN+U is usually too narrow, so it needn't be nearer the real one than the gap without."], "caution": "Some of these results are doubtful; see the notes after them.", "structure": {"cell": {"a": 8.8}, "sites": [["Cs", "8c", 0.25, 0.25, 0.25], ["Pa", "2a", 0, 0, 0], ["U", "6b", 0, 0.5, 0.5], ["O", "12d", 0.25, 0, 0.5], ["O", "12e", 0.2513, 0, 0]], "relaxed_in": "r²SCAN+U (U = 1 eV on uranium)", "starting_structure": "a calculated one from the Alexandria database"}, "values": {"magnetic_order": "antiferromagnetic", "kind_of_order_is_decided_in_this_method": true, "net_moment_μB_per_formula_unit": 0.0, "site_moments_μB": {"U": [0.95, -0.95]}, "with_spin_orbit": {"sizes_of_spin_moments_μB": {"U": 0.88}}, "without_it_on_the_same_k_points": {"sizes_of_spin_moments_μB": {"U": 0.95}}, "list_of_orders": [{"order": "the ground state's order (spins opposed in all of the U–U pairs at 4.40 Å)", "energy_meV_per_magnetic_atom": -10.5}, {"order": "spins opposed in 2/3 of the U–U pairs at 4.40 Å", "energy_meV_per_magnetic_atom": -6.7}, {"order": "spins opposed in 1/3 of the U–U pairs at 4.40 Å", "energy_meV_per_magnetic_atom": -3.8}, {"order": "parallel spins", "energy_meV_per_magnetic_atom": 0}]}, "ground_state": {"method": "r²SCAN+U", "program": "dft", "energy_above_hull_meV_per_atom": 1}, "notes_on_the_results": {"notes": ["By their coarse meshes of k-points, the list's energies can be several meV off.", "Spins are opposed in all of the U–U pairs at 4.40 Å and in none at 6.22 Å. The spins form alternating (111) layers, 2.5 Å apart. The pairs that O bridges at over 140° are U–O–U at 4.40 Å (180°), all opposed.", "This is the lowest state found from five collinear starts. The list's distances and energies, per U, are from rougher runs with fewer k-points, on the structure relaxed from parallel spins. With the full k-points, and relaxed only where that promised a gain, this state lies 10.3 meV per U below parallel spins. Relaxing this order promised next to no gain, so its structure is the one to which the parallel start relaxed. The list leaves out the state without moments, which lies at +888.", "The electrons with a U may settle in several states, and this is the lowest that a search found in this cell.", "The ground state's band edges weren't searched for again with spin–orbit coupling, so its gap with that may be too wide."]}}